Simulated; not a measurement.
{"formula": "RbTi2Cl8", "space_group": "P-1", "property": "relaxed structure and formation energy", "method": {"name": "r²SCAN+U+rVV10 (U = 1.4 eV on Ti)", "program": "dft", "known_error": "On oxides and halides with a U in our tests, it missed measured formation enthalpies by 0.03 eV per atom and volumes by 2% on average. Its competing phases and elements may have used any of our builds. Put on one zero, their energies agreed within 0.13 meV per atom in nine of ten, but about one magnetic run in fifty ended in another state."}, "notes": ["A learned potential took the relaxation's first steps, and DFT finished it. No distortion of lower symmetry was looked for, except any that an order of spins or orbitals brings, so the crystal may be unstable against one.", "The hull is built from a list of measured and predicted phases of these elements, in the same method. Most of those were relaxed by a learned potential and then loosely by DFT, which in a few left the potential's cell as it was.", "The energies of the metals with a U, and of O₂, F₂ and Cl₂, each have a shift that is fitted to measured formation enthalpies.", "The states at the Fermi level are averaged over about 0.1 eV.", "A label such as Cl1 counts that element's sites, in the structure's order.", "The formation energy is relative to bcc Rb, Ti's fitted energy and Cl₂'s fitted energy.", "Our list of phases has no other structure of this formula, so none was compared.", "r²SCAN+U+rVV10 can choose the wrong magnetic order, or give one to a crystal that really has none.", "A U can give moments to a compound with one d electron that really has none, as it does the metal SrVO₃, and VO₂, whose ions really pair.", "With a U, an order of the d orbitals can distort a crystal far more than it really does."], "caution": "Some of these results are doubtful; see the notes after them.", "structure": {"cell": {"a": 6.37, "b": 6.408, "c": 8.863, "alpha": 90.15, "beta": 90.91, "gamma": 119.12}, "sites": [["Rb", "1a", 0, 0, 0], ["Ti", "2i", 0.3361, 0.6698, 0.2602], ["Cl", "2i", 0.0045, 0.6767, 0.3254], ["Cl", "2i", 0.317, 0.3261, 0.3245], ["Cl", "2i", 0.3266, 0.0044, 0.6734], ["Cl", "2i", 0.3355, 0.6713, 0.0062]], "relaxed_in": "r²SCAN+U+rVV10 (U = 1.4 eV on Ti)", "before_relaxation": {"source": "a calculated one from the Alexandria database", "space_group": "P-3m1", "cell": {"a": 8.229, "c": 7.277}, "sites": [["Rb", "1a", 0, 0, 0], ["Ti", "2d", "1/3", "2/3", 0.1938], ["Cl", "2d", "1/3", "2/3", 0.8895], ["Cl", "6i", 0.1852, 0.8148, 0.2946]]}}, "values": {"formation_energy_eV_per_atom": -1.804, "energy_above_hull_meV_per_atom": 127, "band_gap_eV": 0.0, "states_at_fermi_level_per_eV_per_atom": 0.93, "unenhanced_sommerfeld_coefficient_mJ_per_K2_per_mol_of_atoms": 2.19, "density_g_per_cm3": 2.44, "volume_Å3_per_atom": 28.73, "magnetic_order": "ferromagnetic", "kind_of_order_is_decided_in_this_method": false, "net_moment_μB_per_formula_unit": 1.0, "dimensions_of_bonding": 2, "is_polar": false, "nearest_neighbours_Å": {"Ti–Cl": 2.22, "Rb–Cl": 3.52}, "neighbours": {"Rb": "12 Cl at 3.52 to 3.76 Å [RbCl₁₂ cuboctahedron]", "Ti": "4 Cl (3 at 2.22 and 1 at 2.25 Å) [TiCl₄ tetrahedron, angles 104 to 115°]", "Cl1": "1 Ti at 2.22 Å and 1 Rb at 3.56 Å", "Cl2": "1 Ti at 2.22 Å and 1 Rb at 3.52 Å", "Cl3": "1 Ti at 2.22 Å and 1 Rb at 3.58 Å", "Cl4": "1 Ti at 2.25 Å and 3 Rb (1 at 3.66, 1 at 3.70 and 1 at 3.76 Å)"}, "lowest_mixture_of_other_formulas": [{"formula": "Rb2TiCl6", "space_group": "Fm-3m", "share_of_atoms": 0.409, "formation_energy_eV_per_atom": -2.075, "structure_is_from": "the Materials Project"}, {"formula": "TiCl3", "space_group": "P-1", "share_of_atoms": 0.364, "formation_energy_eV_per_atom": -1.898, "structure_is_from": "the Materials Project"}, {"formula": "TiCl4", "space_group": "P2/c", "share_of_atoms": 0.227, "formation_energy_eV_per_atom": -1.724, "structure_is_by_analogy": true}], "energy_above_that_mixture_meV_per_atom": 127}, "notes_on_the_results": {"notes": ["The crystal's relaxation moved far from the starting structure.", "The crystal's relaxation began in space group P-3m1 with 11 atoms in the primitive cell, and didn't keep that symmetry.", "The strongest bonds, judged by their lengths, form layers, and the shortest contact between those is Cl–Cl at 3.70 Å.", "The TiCl₄ in the mixture lies 19 meV per atom below a measured form, which is in space group P2_1/c (COD 2201249).", "The magnetic order is undecided, since the lowest states are too close to rank with confidence.", "Occupations of the d shells' natural orbitals, out of 1 for each spin, with U = 1.4 eV on Ti: Ti, majority 0.61, 0.25 × 2, 0.22, 0.17 and minority 0.23 × 2, 0.21, 0.15, 0.12.", "The electrons with a U may settle in several states, and this is the lowest that a search found in this cell. The orbitals with a U have less symmetry than the starting structure, and the atoms were free to follow.", "Its Fermi level lies less than 0.1 eV above a gap of about 2.9 eV, with 1 electron between them for every 11 atoms, and about 0.1 eV below a gap of about 0.8 eV, with 1 hole between them for every 11 atoms.", "The crystal comes out as a metal with its U, which suits insulators: a U favours moments, and an order of charges or orbitals that would open a gap can be missed."]}, "run_times": {"relaxation_and_ground_state": ["The learned potential PET-MAD, first guess at the structure, which DFT may not use (11 atoms): 15 s on 4 vCPUs (AMD EPYC).", "r²SCAN+U+rVV10 single point, 2 runs (11 atoms, spin-polarised): 85 s (36 k-points) and 12 min (80 k-points, light settings) on 4 vCPUs (Intel Xeon).", "r²SCAN+U+rVV10 single point, 2 runs (22 atoms, 36 k-points, spin-polarised, light settings): 18 to 20 s each on 16 vCPUs (Intel Xeon).", "r²SCAN+U+rVV10 search for the lowest filling of the orbitals, 3 runs (11 atoms, spin-polarised, light settings): from 39 s (12 k-points) to 5.2 min (9 k-points) on 4 vCPUs (Intel Xeon), summing to 8.7 min.", "r²SCAN+U+rVV10 single point, 9 runs (11 atoms, spin-polarised): from 13 s to 2.1 min (both of those: 36 k-points) on 4 vCPUs (Intel Xeon), summing to 6.7 min.", "r²SCAN+U+rVV10 single point, 24 runs (light settings): from 8 s (11 atoms, 90 k-points) to 28 s (22 atoms, 50 k-points, spin-polarised) on 16 vCPUs (Intel Xeon), summing to 7.5 min.", "r²SCAN+U+rVV10 relaxation, 7 runs (spin-polarised): from 14 s (11 atoms, 120 k-points, 2 steps) to 3.2 min (11 atoms, 5×5×5 k-mesh, 18 steps) on 16 vCPUs (Intel Xeon), summing to 9.1 min.", "r²SCAN+U+rVV10 single point with band energies, 2 runs (11 atoms, 384 k-points, spin-polarised): 56 s (bands at 23 k-points) and 84 s (bands at 364 k-points) on 16 vCPUs (Intel Xeon).", "Together these used 7.2 vCPU-hours."]}}